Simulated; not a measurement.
{"formula": "MgPd4In3", "space_group": "I4/mmm", "property": "orbital make-up of the electronic states", "method": {"name": "r²SCAN, with Löwdin's projections of the states", "program": "our DFT code", "known_error": "In our tests on 61 crystals, our DFT code and VASP agreed within 0.05 eV on a centre and 1 point on a share nine times in ten, but another choice of orbitals often changes a share by 10 to 60% of itself, and typically moves a centre by 0.1 eV, or by 0.3 for an early metal's d and 0.7 for a metal's p."}, "notes": ["Our DFT code projects the states on free atoms' orbitals, made orthogonal by Löwdin's method, and our own script averages over energy, so counts and shares are approximate.", "A shell's centre is the mean energy of the middle 80% of its filled states, over all its element's atoms, and its marks are the means around their 10% and 90% points. Its count includes its share of the bonds, so a formally empty shell has one too.", "Energies are from the Fermi level, and states are counted down to −12 eV, or −17 for In 5s and In 5p. A shell may have gaps between its marks, so its centre is a mean and needn't be a level. Weight in a distant band can pull a mark far out, and the centre too.", "Densities of states are of both spins, and are converged to about 5%, except beside narrow peaks and in dips. Those at the Fermi level are averaged over about 0.1 eV, so beside a steep edge they take in its tail.", "The rest of the states lies in shells that aren't named, such as most elements' outer s, or in no orbital, as between the atoms. Most metals' empty p shells aren't projected on, so their neighbours' counts and shares take in part of that weight.", "These states are calculated without spin–orbit coupling, which would split In 5p."], "structure": {"cell": {"a": 4.591, "c": 12.94}, "sites": [["Mg", "2a", 0, 0, 0], ["Pd", "8g", 0, 0.5, 0.1248], ["In", "2b", 0, 0, 0.5], ["In", "4e", 0, 0, 0.2482]], "relaxed_in": "r²SCAN", "starting_structure": "a calculated one from the Alexandria database"}, "values": {"filled_shells": {"Pd 4d": {"electrons_per_atom": 9.4, "centre_eV": -3.27, "lower_mark_eV": -4.7, "upper_mark_eV": -2.0}, "In 5s": {"electrons_per_atom": 1.1, "centre_eV": -6.64, "lower_mark_eV": -8.8, "upper_mark_eV": -2.2}, "In 5p": {"electrons_per_atom": 2.2, "centre_eV": -3.63, "lower_mark_eV": -7.2, "upper_mark_eV": -0.6}}, "states_at_the_fermi_level_per_eV_per_atom": 0.31, "mean_states_per_eV_per_atom_in_ranges_from_the_fermi_level": {"−1.5 to 0 eV": 0.37, "−0.3 to 0 eV": 0.35, "0 to 0.3 eV": 0.31, "0 to 1.5 eV": 0.27}, "shares_at_the_fermi_level_percent": {"In 5p": 43, "Pd 4d": 33, "In 5s": 9, "the rest": 15}, "states_at_the_fermi_level_per_eV_per_atom_of_its_element": {"Pd 4d": 0.2, "In 5s": 0.073, "In 5p": 0.36}}, "ground_state": {"method": "r²SCAN", "program": "our DFT code", "energy_above_hull_meV_per_atom": 2, "magnetic_order": "none"}, "notes_on_the_results": {"notes": ["Within 1.5 eV of the Fermi level the density of states, per eV and atom and averaged over about 0.1 eV, is highest (0.56) at −0.90 eV. It stays above half of that from −1.13 to +0.58 eV. Within 1.5 eV of the Fermi level it is lowest (0.17) at −1.45 eV."]}, "run_times": {"this_property": ["Our DFT code, r²SCAN single point with density of states (8 atoms, 8×8×8 k-mesh, 15×15×15 k-mesh for the density of states): 15 s on 16 vCPUs (AMD EPYC)."]}}